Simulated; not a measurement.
{"formula": "C6H8N4O4", "space_group": "Cc", "property": "electric field gradients and quadrupole couplings", "method": {"name": "r²SCAN+rVV10", "program": "dft", "known_error": "In our tests on 74 crystals, 83 quadrupole couplings of various elements lay typically 10% from the measured ones, and within 25% four times in five, though small ones can be far off."}, "notes": ["The gradients are for atoms at rest. Vzz is the tensor's principal value of largest size. A coupling is the size of eQVzz/h, for the isotope's tabulated quadrupole moment Q (Stone, IAEA, INDC(NDS)-0833, 2021). A site's number counts its element's sites in the structure's order.", "Our tests had no ²H, and no ¹⁴N in a molecule. Where water or a CH₃, NH₃ or NH₄ group turns, a measured coupling is an average, and can be far smaller.", "The remaining notes are on the crystal's structure and ground state.", "In a crystal of molecules, the gap in r²SCAN+rVV10 was typically 35 to 45% narrower than by G₀W₀ in our tests."], "caution": "Some of these results are doubtful; see the notes after them.", "structure": {"cell": {"a": 6.228, "b": 15.57, "c": 7.908, "beta": 94.8}, "sites": [["C", "4a", 0, 0.0085, 0], ["C", "4a", 0.0303, 0.0801, 0.4947], ["C", "4a", 0.1499, 0.0625, 0.9325], ["C", "4a", 0.2054, 0.1125, 0.4203], ["C", "4a", 0.3108, 0.4592, 0.5878], ["C", "4a", 0.3212, 0.0266, 0.8581], ["H", "4a", -0.0017, 0.3084, 0.5618], ["H", "4a", 0.1375, 0.1319, 0.9361], ["H", "4a", 0.1673, 0.2915, 0.728], ["H", "4a", 0.2434, 0.1801, 0.4127], ["H", "4a", 0.3197, 0.3413, 0.4661], ["H", "4a", 0.4413, 0.064, 0.8005], ["H", "4a", 0.4193, 0.3767, 0.05], ["H", "4a", 0.4666, 0.0863, 0.2861], ["O", "4a", 0.1067, 0.2744, 0.0264], ["O", "4a", 0.2139, 0.4925, 0.1784], ["O", "4a", 0.3164, 0.291, 0.2566], ["O", "4a", 0.4687, 0.2085, 0.7682], ["N", "4a", 0.1002, 0.3385, 0.6507], ["N", "4a", 0.1293, 0.286, 0.1827], ["N", "4a", 0.2669, 0.3755, 0.5656], ["N", "4a", 0.3439, 0.0589, 0.3531]], "relaxed_in": "r²SCAN+rVV10", "starting_structure": "a measured one from the Crystallography Open Database"}, "values": {"sites": {"C1": {"Vzz_1e21_V_per_m2": 3.67, "asymmetry": 0.3}, "C2": {"Vzz_1e21_V_per_m2": 3.54, "asymmetry": 0.31}, "C3": {"Vzz_1e21_V_per_m2": 3.15, "asymmetry": 0.2}, "C4": {"Vzz_1e21_V_per_m2": -3.67, "asymmetry": 0.83}, "C5": {"Vzz_1e21_V_per_m2": 3.14, "asymmetry": 0.29}, "C6": {"Vzz_1e21_V_per_m2": -3.66, "asymmetry": 0.82}, "H1": {"Vzz_1e21_V_per_m2": 3.34, "asymmetry": 0.13, "isotope": "2H", "quadrupole_coupling_size_MHz": 0.231, "highest_NQR_line_MHz": 0.181}, "H2": {"Vzz_1e21_V_per_m2": 2.72, "asymmetry": 0.07, "isotope": "2H", "quadrupole_coupling_size_MHz": 0.188, "highest_NQR_line_MHz": 0.145}, "H3": {"Vzz_1e21_V_per_m2": 3.33, "asymmetry": 0.16, "isotope": "2H", "quadrupole_coupling_size_MHz": 0.23, "highest_NQR_line_MHz": 0.182}, "H4": {"Vzz_1e21_V_per_m2": 2.69, "asymmetry": 0.07, "isotope": "2H", "quadrupole_coupling_size_MHz": 0.186, "highest_NQR_line_MHz": 0.143}, "H5": {"Vzz_1e21_V_per_m2": 2.85, "asymmetry": 0.26, "isotope": "2H", "quadrupole_coupling_size_MHz": 0.197, "highest_NQR_line_MHz": 0.16}, "H6": {"Vzz_1e21_V_per_m2": 2.75, "asymmetry": 0.03, "isotope": "2H", "quadrupole_coupling_size_MHz": 0.19, "highest_NQR_line_MHz": 0.144}, "H7": {"Vzz_1e21_V_per_m2": 2.74, "asymmetry": 0.05, "isotope": "2H", "quadrupole_coupling_size_MHz": 0.19, "highest_NQR_line_MHz": 0.145}, "H8": {"Vzz_1e21_V_per_m2": 2.04, "asymmetry": 0.14, "isotope": "2H", "quadrupole_coupling_size_MHz": 0.141, "highest_NQR_line_MHz": 0.111}, "O1": {"Vzz_1e21_V_per_m2": 21.2, "asymmetry": 0.95, "isotope": "17O", "quadrupole_coupling_size_MHz": 13.1, "highest_NQR_line_MHz": 3.5}, "O2": {"Vzz_1e21_V_per_m2": -14.7, "asymmetry": 0.31, "isotope": "17O", "quadrupole_coupling_size_MHz": 9.08, "highest_NQR_line_MHz": 2.67}, "O3": {"Vzz_1e21_V_per_m2": 21.6, "asymmetry": 0.77, "isotope": "17O", "quadrupole_coupling_size_MHz": 13.4, "highest_NQR_line_MHz": 3.68}, "O4": {"Vzz_1e21_V_per_m2": 21.6, "asymmetry": 0.86, "isotope": "17O", "quadrupole_coupling_size_MHz": 13.4, "highest_NQR_line_MHz": 3.62}, "N1": {"Vzz_1e21_V_per_m2": -10.8, "asymmetry": 0.86, "Vzz_axis": "at 63° to the line to its nearest atom, an H", "isotope": "14N", "quadrupole_coupling_size_MHz": 5.35, "highest_NQR_line_MHz": 5.17}, "N2": {"Vzz_1e21_V_per_m2": 0.27, "asymmetry": 0.78, "Vzz_axis": "at 81° to its shortest bond (to O)", "isotope": "14N", "quadrupole_coupling_size_MHz": 0.132, "highest_NQR_line_MHz": 0.124}, "N3": {"Vzz_1e21_V_per_m2": -8.77, "asymmetry": 0.8, "Vzz_axis": "at 84° to the line to its nearest atom, an H", "isotope": "14N", "quadrupole_coupling_size_MHz": 4.33, "highest_NQR_line_MHz": 4.12}, "N4": {"Vzz_1e21_V_per_m2": -1.95, "asymmetry": 0.86, "Vzz_axis": "towards a neighbouring H", "isotope": "14N", "quadrupole_coupling_size_MHz": 0.962, "highest_NQR_line_MHz": 0.928}}}, "ground_state": {"method": "r²SCAN+rVV10", "program": "dft", "energy_above_hull_meV_per_atom": 383, "magnetic_order": "none"}, "notes_on_the_results": {"notes": ["By Löwdin's projections, N1's p orbital along the axis of Vzz holds 1.72 electrons, and the two across it 1.18 each on average; N3's p orbital along the axis of Vzz holds 1.60 electrons, and the two across it 1.18 each on average; N4's p orbital along the axis of Vzz holds 1.36 electrons, and the two across it 1.27 each on average. These counts move charge from anions to cations, so they compare only between sites with like neighbours, and to about 0.03 electron. In our tests such counts followed large changes of a gradient, but not always those of about 10%.", "Where the asymmetry is near 1, Vzz's sign and axis say little.", "The remaining notes are on the crystal's structure and ground state.", "Its volume ends 6% smaller than in the measured structure from which it began. The calculation leaves out thermal and zero-point expansion.", "Another structure of this formula, a measured one (COD 2100163) in space group C2/c, made of separate C₃H₄O₂N₂ molecules, lies 289 meV per atom below the crystal."]}, "run_times": {"this_property": ["r²SCAN+rVV10 single point with electric field gradients (44 atoms, 108 k-points): 28 s on 16 vCPUs (Intel Xeon).", "r²SCAN+rVV10 single point (44 atoms, 108 k-points): 69 s on 16 vCPUs (Intel Xeon).", "Together these used 26 vCPU-minutes."]}}